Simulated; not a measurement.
{"material": "amorphous Si₈₆Al₁₄ oxynitride with 84% N", "family": "silicate glasses and oxynitrides", "design": {"base": "Si", "second": "Al", "second_percent": 14, "third": null, "third_percent": 0, "fourth": null, "fourth_percent": 0, "nitrogen": 84}, "nominal_atomic_percent": {"Al": 5.93, "N": 48.39, "O": 9.22, "Si": 36.45}, "method": "The learned potential PET-MAD-S 1.6 cooled 6 melts of about 100 atoms (starting temperature 3700 to 4100 K) at 82 to 91 K/ps, with its pressure corrected to DFT's, to 45% of their starting temperature, and then to 300 K in a few ps. r²SCAN+rVV10 then relaxed each glass's atoms and volume at 0 K. Springs kept the hot anions from pairing. So fast a quench leaves more disorder than a real glass has, and the composition may really crystallise or unmix. VASP then calculated the cells in r²SCAN+rVV10 at one k-point, without spin. A cell counts as relaxed if no force is over 0.15 eV/Å. A learned potential proposes how the ions follow a strain or a field, and directions in which it slides are pinned. That can leave one cell's modulus a fifth too high. The moduli are Voigt's averages, an upper bound. Neighbours are counted within 1.32 times the cation's usual distance to its three nearest anions, and their means are over the cations. The mean bond length averages each kind of bond's median. The formation energy is from the elements' crystals and molecules, whose runs had their own cutoff and k-meshes, with no correction. The electrons' responses are plain r²SCAN's. The spectrum is of independent electrons on a finer mesh, with the empty bands raised by HSE06's shift. Tauc's line is fitted where α is 30,000 to 200,000 per cm, and no gap is given where it ends well below the cells' lowest transitions. The index is at 633 nm, from ε∞ in a finite field, with that spectrum's dispersion.", "check_against_measurements": {"summary": "Against measurements on dense films and bulk glasses of oxides and oxynitrides, this method's mean error, and its root-mean-square error in a change, were: density 1% low and 5% (45 cases); Young's modulus 18% low and 21% (29 cases); index 1% high and 3% (34 cases); dielectric constant κ 3% low and 37% (76 cases); Tauc gap 13% low and 23% (31 cases, and 1 with no value). Over amorphous materials of all sorts, they were 1% high and 2% for 50 bond lengths, and 1% high and 13% for 53 coordination numbers. No formation energy or thermal conductivity was compared.", "properties": {"density": {"bar": "met", "least_change_taken_as_resolved": "12%"}, "Young's modulus": {"bar": "missed, with an error in a change of 21% (23% among films), against a bar of 11% and 64% for predicting no change", "least_change_taken_as_resolved": "26%"}, "refractive index": {"bar": "missed, with an error in a change of 4.1% among films, against a bar of 3.5% and 19% for predicting no change", "least_change_taken_as_resolved": "7%"}, "dielectric constant κ": {"bar": "missed, with an error in a change of 37% (45% among films), against a bar of 15% and 90% for predicting no change", "least_change_taken_as_resolved": "45%"}, "Tauc gap": {"bar": "missed, with an error in a change of 23%, against a bar of 9% and 39% for predicting no change", "least_change_taken_as_resolved": "26%"}, "mean bond length": {"bar": "missed, with an error in a change of 2.7% among films, against a bar of 2% and 22% for predicting no change", "least_change_taken_as_resolved": "4%"}, "mean coordination number": {"bar": "missed, with an error in a change of 13% (15% among films), against a bar of 10% and 69% for predicting no change", "least_change_taken_as_resolved": "17%"}}}, "density_g_per_cm3": {"mean": 3.006, "standard_error": 0.027, "cells": 6}, "youngs_modulus_gpa": {"mean": 232.834, "standard_error": 5.677, "cells": 6}, "refractive_index": {"mean": 1.979, "standard_error": 0.012, "cells": 4}, "static_dielectric_constant": {"mean": 8.485, "standard_error": 0.365, "cells": 4}, "tauc_gap_ev": {"mean": 4.679, "standard_error": 0.102, "cells": 4}, "mean_coordination": {"mean": 4.051, "standard_error": 0.029, "cells": 6}, "mean_bond_length_angstrom": {"mean": 1.753, "standard_error": 0.006, "cells": 6}, "formation_energy_ev_per_atom": {"mean": -1.354, "standard_error": 0.005, "cells": 6}, "reuss_lower_bound_on_youngs_modulus_gpa": 223.77, "neighbours": {"Al": {"N": {"number": 3.778, "median_distance_angstrom": 1.91}, "O": {"number": 0.556, "median_distance_angstrom": 1.841}}, "N": {"Al": {"number": 0.469, "median_distance_angstrom": 1.91}, "Si": {"number": 2.655, "median_distance_angstrom": 1.738}}, "O": {"Al": {"number": 0.364, "median_distance_angstrom": 1.841}, "Si": {"number": 1.873, "median_distance_angstrom": 1.642}}, "Si": {"N": {"number": 3.532, "median_distance_angstrom": 1.738}, "O": {"number": 0.472, "median_distance_angstrom": 1.642}}}, "spectrum": {"note": "Near and below the gap it includes the defect states that so fast a quench leaves.", "photon_energy_ev": [3.7, 4.2, 4.7, 5.2, 5.7, 6.2, 6.7, 7.2, 7.7], "epsilon_2": [0.007, 0.027, 0.061, 0.189, 0.454, 0.87, 1.375, 1.971, 2.539]}, "notes_on_the_results": {"remarks": ["HSE06's highest filled and lowest empty levels at Γ, which may be a defect's, lie 3.27, 3.52, 4.46, 4.30 eV apart in the cells. It puts the six levels on each side of the gap 0.91 eV further apart, on average, than r²SCAN does.", "Tauc's line is fitted to the cells' mean r²SCAN spectrum of independent electrons, raised by that much, where α is 30,000 to 200,000 cm⁻¹. α first reaches 10,000 cm⁻¹ at 4.85 eV and 100,000 cm⁻¹ at 6.15 eV.", "The cells' own indices are 1.954, 2.009, 1.973, 1.980, and those cells' mean density is 3.024 g/cm³."]}, "run_times": ["melt and quench on the learned potential PET-MAD-S 1.6 (with VASP's single points, to correct its pressure), 6 runs (99 to 104 atoms): 7,105 to 8,020 s each on 4 vCPUs (AMD EPYC).", "r²SCAN+rVV10 relaxation in VASP, 6 runs (99 to 104 atoms): 218 to 366 s each on 16 vCPUs (AMD EPYC).", "r²SCAN response to a field in VASP, 4 runs (99 atoms): 428 to 1,128 s each on 16 vCPUs (AMD EPYC, Intel Xeon).", "r²SCAN+rVV10 force constants in VASP, 4 runs (99 atoms): 441 to 851 s each on 16 vCPUs (AMD EPYC).", "r²SCAN+rVV10 elastic constants in VASP, 6 runs (99 to 104 atoms): 428 to 923 s each on 16 vCPUs (AMD EPYC, Intel Xeon).", "HSE06 levels in VASP, 4 runs (99 atoms): 77 to 220 s each on 16 vCPUs (AMD EPYC).", "r²SCAN optical spectrum in VASP, 4 runs (99 atoms): 255 to 506 s each on 16 vCPUs (AMD EPYC)."]}